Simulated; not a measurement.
{"formula": "CuGa5", "space_group": "I4/mcm", "property": "plasma frequency and Fermi velocity", "method": {"name": "r²SCAN", "program": "The DFT code and BoltzTraP2 26.3.1", "known_error": "In our tests on 28 metals, its plasma frequencies missed the measured ones by 13% in the median and were mostly too high, most of all in the magnets Fe and FeSn, at 1.7 and 2.6 times the measured."}, "notes": ["BoltzTraP2 interpolated the bands from 13260 irreducible k-points. The sums over the Fermi surface are at 300 K, without spin–orbit coupling. The plasma frequency is Drude's, unscreened. All electrons are taken to have one mean free path λ, which isn't calculated. Correlations that make electrons heavier are left out."], "values": {"plasma_frequency_eV": 6.51, "rms_fermi_velocity_1e5_m_per_s": 9.53, "resistivity_times_mean_free_path_1e-16_ohm_m2": 12.1, "lowest_plasma_frequency_eV": 5.81, "highest_plasma_frequency_eV": 7.72, "resistivity_times_mean_free_path_along_best_axis_1e-16_ohm_m2": 9.28, "resistivity_times_mean_free_path_along_worst_axis_1e-16_ohm_m2": 14.2}, "structure": {"cell": {"a": 6.332, "c": 9.942}, "sites": [["Cu", "4a", 0, 0, 0.25], ["Ga", "4c", 0, 0, 0], ["Ga", "16l", 0.1492, 0.6492, 0.1396]], "relaxed_in": "r²SCAN", "starting_structure": "a calculated one from the Alexandria database"}, "ground_state": {"method": "r²SCAN", "program": "dft", "energy_above_hull_meV_per_atom": 75, "magnetic_order": "none"}, "notes_on_the_results": {"notes": ["The plasma frequency is 5.81 eV in the ab plane and 7.72 along c, with a root mean square of 6.51. On their own k-mesh, these sums have 0.30 states per eV and atom at the Fermi level.", "The resistivity times λ is 14.2 × 10⁻¹⁶ Ω m² in the ab plane and 9.28 along c, with a harmonic mean of 12.1."]}, "run_times": {"this_property": ["r²SCAN single point with band energies (12 atoms, 245 k-points, bands at 50 k-points): 19 s on 4 vCPUs (AMD EPYC).", "r²SCAN single point with band energies, 23 runs (12 atoms, 245 k-points): from 10 s (bands at 105 k-points) to 59 s (bands at 1,533 k-points) on 16 vCPUs (AMD EPYC), summing to 15 min.", "BoltzTraP2, band interpolation and Boltzmann transport, 5 runs (12 atoms, 7 bands): from 20 s (657 irreducible k-points) to 50 s (1,800 irreducible k-points) on 4 vCPUs (AMD EPYC), summing to 2.4 min.", "BoltzTraP2, band interpolation and Boltzmann transport, 2 runs (12 atoms, 7 bands): 1.9 min (4,600 irreducible k-points) and 21 min (13,260 irreducible k-points) on 32 vCPUs (AMD EPYC).", "Together these used 16 vCPU-hours."]}}